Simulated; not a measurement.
{"series": "The resistance of grain boundaries in TiB2 (AlB2 type): twins by 180° about the boundary's normal", "what_changes": "the plane. A member keeps its usual name, which may be another description of the same boundary.", "about": "These values are gathered from the members' own records, and the series may have further members that aren't given here. A pair of members is compared in the methods that have both. The methods disagree on it if two put it in opposite orders, each by more than any stated margin, and it's otherwise too close to tell if one is within that margin. Signs are counted likewise. A percentage is null where the mean size is within the margin. Agreement between methods doesn't show that they're right.", "quantities": [{"quantity": "the specific resistance at 300 K, in fΩ m²", "methods_and_checks": [{"for": ["(10-11)[1-210] symmetric tilt boundary", "(10-12)[1-210] symmetric tilt boundary", "(10-14)[1-210] symmetric tilt boundary", "(11-21)[1-100] symmetric tilt boundary", "(11-22)[1-100] symmetric tilt boundary", "(11-23)[1-100] symmetric tilt boundary", "(11-24)[1-100] symmetric tilt boundary", "(20-21)[1-210] symmetric tilt boundary", "(20-23)[1-210] symmetric tilt boundary", "(21-32) twin boundary", "(21-33) twin boundary", "(22-41)[1-100] symmetric tilt boundary", "(30-31)[1-210] symmetric tilt boundary", "(30-32)[1-210] symmetric tilt boundary", "Σ13 (31-40)[0001] symmetric tilt boundary", "Σ7 (21-30)[0001] symmetric tilt boundary"], "about": "Landauer transmission from plane-wave DFT, in r²SCAN, PBEsol and LAK (the meta-GGA of Lebeda, Aschebrock and Kümmel), across one flat, ordered boundary that r²SCAN relaxed from potentials' proposals. The resistance leaves out the perfect crystals' ballistic one. We found no usable measurement of the resistance of a boundary or fault in such a compound. On elemental metals' clean boundaries this method missed its lab check, as in earlier studies, since real polycrystals resisted up to several times as much."}, {"for": ["(10-13)[1-210] symmetric tilt boundary", "(21-31) twin boundary", "(31-41) twin boundary"], "about": "Landauer transmission from plane-wave DFT, in r²SCAN, PBEsol and LDA, across one flat, ordered boundary that r²SCAN relaxed from potentials' proposals. The resistance leaves out the perfect crystals' ballistic one. We found no usable measurement of the resistance of a boundary or fault in such a compound. On elemental metals' clean boundaries this method missed its lab check, as in earlier studies, since real polycrystals resisted up to several times as much."}], "members": [{"member": "(10-11)[1-210] symmetric tilt boundary", "r²SCAN": 1.87, "PBEsol": 1.81, "LAK": 1.85}, {"member": "(10-12)[1-210] symmetric tilt boundary", "r²SCAN": 3.41, "PBEsol": 3.54, "LAK": 3.18}, {"member": "(10-13)[1-210] symmetric tilt boundary", "note": "In PBEsol and LDA: the program warned of lost moment.", "r²SCAN": 4.2, "PBEsol": 3.8, "LDA": 3.81}, {"member": "(10-14)[1-210] symmetric tilt boundary", "r²SCAN": 5.24, "PBEsol": 5.52, "LAK": 4.9}, {"member": "(11-21)[1-100] symmetric tilt boundary", "r²SCAN": 3.45, "PBEsol": 3.49, "LAK": 3.45}, {"member": "(11-22)[1-100] symmetric tilt boundary", "r²SCAN": 4.37, "PBEsol": 4.34, "LAK": 4.05}, {"member": "(11-23)[1-100] symmetric tilt boundary", "r²SCAN": 5.63, "PBEsol": 5.79, "LAK": 5.47}, {"member": "(11-24)[1-100] symmetric tilt boundary", "note": "Few or none of the search's random starts led straight to this form, so a lower one may well exist.", "r²SCAN": 5.51, "PBEsol": 5.55, "LAK": 5.36}, {"member": "(20-21)[1-210] symmetric tilt boundary", "r²SCAN": 5.5, "PBEsol": 5.15, "LAK": 5.26}, {"member": "(20-23)[1-210] symmetric tilt boundary", "r²SCAN": 4.97, "PBEsol": 4.85, "LAK": 4.81}, {"member": "(21-31) twin boundary", "note": "In PBEsol and LDA: the program warned of lost moment.", "r²SCAN": 4.49, "PBEsol": 4.76, "LDA": 4.81}, {"member": "(21-32) twin boundary", "r²SCAN": 3.19, "PBEsol": 3.19, "LAK": 3.12}, {"member": "(21-33) twin boundary", "r²SCAN": 4.5, "PBEsol": 4.46, "LAK": 4.41}, {"member": "(22-41)[1-100] symmetric tilt boundary", "r²SCAN": 2.97, "PBEsol": 2.98, "LAK": 2.84}, {"member": "(30-31)[1-210] symmetric tilt boundary", "r²SCAN": 4.05, "PBEsol": 3.95, "LAK": 3.8}, {"member": "(30-32)[1-210] symmetric tilt boundary", "r²SCAN": 2.91, "PBEsol": 3.0, "LAK": 2.76}, {"member": "(31-41) twin boundary", "note": "In PBEsol and LDA: the program warned of lost moment.", "r²SCAN": 4.02, "PBEsol": 3.76, "LDA": 3.75}, {"member": "Σ13 (31-40)[0001] symmetric tilt boundary", "r²SCAN": 2.71, "PBEsol": 2.75, "LAK": 2.75}, {"member": "Σ7 (21-30)[0001] symmetric tilt boundary", "r²SCAN": 2.44, "PBEsol": 2.51, "LAK": 2.42}], "agreement": {"margin": 0.02, "all methods": {"on_each_member's_sign": {"agree": 19, "disagree": 0}, "on_each_pair's_order": {"agree": 164, "disagree": 3, "too_close_to_tell": 4}}, "PBEsol against r²SCAN": {"on_each_member's_sign": {"agree": 19, "disagree": 0}, "on_each_pair's_order": {"agree": 165, "disagree": 3, "too_close_to_tell": 3}, "mean_difference": -0.0121, "mean_absolute_difference_as_percent_of_the_mean_size": 3.3, "mean_absolute_difference_in_changes_between_members_as_percent_of_their_mean_size": 15.5}, "LAK against r²SCAN": {"on_each_member's_sign": {"agree": 16, "disagree": 0}, "on_each_pair's_order": {"agree": 118, "disagree": 0, "too_close_to_tell": 2}, "mean_difference": -0.143, "mean_absolute_difference_as_percent_of_the_mean_size": 3.8, "mean_absolute_difference_in_changes_between_members_as_percent_of_their_mean_size": 9.3}, "LDA against r²SCAN": {"on_each_member's_sign": {"agree": 3, "disagree": 0}, "on_each_pair's_order": {"agree": 3, "disagree": 0}, "mean_difference": -0.113, "mean_absolute_difference_as_percent_of_the_mean_size": 7.7, "mean_absolute_difference_in_changes_between_members_as_percent_of_their_mean_size": 151.1}}}]}